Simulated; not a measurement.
{"formula": "AgCu(BF4)2", "space_group": "P-3m1", "property": "spin–orbit splittings at the band edges", "method": {"name": "r²SCAN with spin–orbit coupling", "program": "dft", "known_error": "In our tests on 11 semiconductors with no atom heavier than tellurium, r²SCAN's split-off energies were typically 5% under the measured ones (in Carrier and Wei, arXiv:cond-mat/0403409), while its gaps are usually too narrow, and its spin splittings have had only one test against measurement (Sakano et al., arXiv:1205.3005)."}, "notes": ["The bands, and so the gap, were made self-consistent with spin–orbit coupling, with no atom moved.", "The crystal has an inversion, which with time reversal keeps every level twofold, so no band's spins are split.", "The remaining notes are on the crystal's structure and ground state.", "r²SCAN puts Cu's and Ag's filled d levels too high, so such a compound's gap is typically 1 to 2 eV too narrow, and can close."], "structure": {"cell": {"a": 5.101, "c": 7.027}, "sites": [["Ag", "1a", 0, 0, 0], ["Cu", "1b", 0, 0, 0.5], ["B", "2d", "1/3", "2/3", 0.2135], ["F", "2d", "1/3", "2/3", 0.0163], ["F", "6i", 0.1833, 0.8167, 0.2811]], "relaxed_in": "r²SCAN", "starting_structure": "a calculated one from the Alexandria database"}, "values": {"r²SCAN_gap_without_the_coupling_eV": 1.17, "r²SCAN_gap_with_the_coupling_eV": 1.13, "valence_top_at": "M", "conduction_bottom_at": "Γ", "valence_spin_splitting_meV": 0, "valence_spin_splitting_coefficient_α_eV_Å": 0, "conduction_spin_splitting_meV": 0, "conduction_spin_splitting_coefficient_α_eV_Å": 0}, "ground_state": {"method": "r²SCAN", "program": "dft", "energy_above_hull_meV_per_atom": 65, "magnetic_order": "none"}, "notes_on_the_results": {"notes": ["Without the coupling, neither edge is a threefold level that lies clear of the other bands, so no split-off energy is given."]}, "run_times": {"this_property": ["r²SCAN+SOC single point with band energies (12 atoms, 72 k-points, with a search for the band edges over many further k-points): 9 s on 16 vCPUs (AMD EPYC)."]}}